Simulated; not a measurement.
{"formula": "TaFe2Pt", "space_group": "I-4m2", "property": "relaxed structure and formation energy", "method": {"name": "r²SCAN", "program": "dft", "known_error": "On magnetic metals in our tests, it missed measured formation enthalpies by 0.08 eV per atom and volumes by 2% on average. Its competing phases and elements may have used any of our builds. Put on one zero, their energies agreed within 0.13 meV per atom in nine of ten, but about one magnetic run in fifty ended in another state."}, "notes": ["A learned potential took the relaxation's first steps, and DFT finished it. No distortion of lower symmetry was looked for, except any that an order of spins or orbitals brings, so the crystal may be unstable against one.", "The values with spin–orbit coupling rest on a further run, with no atom moved and the spins started along c. All the others leave it out.", "The hull is built from a list of measured and predicted phases of these elements, in the same method. Most of those were relaxed by a learned potential and then loosely by DFT, which in a few left the potential's cell as it was.", "In our tests the cohesive energies of 22 transition metals missed by 0.4 eV per atom on average, and a compound carries its elements' errors in proportion.", "The states at the Fermi level are averaged over about 0.1 eV.", "A label such as Fe1 counts that element's sites, in the structure's order.", "The formation energy is relative to bcc Ta, ferromagnetic bcc Fe and fcc Pt.", "Our list of phases has no other structure of this formula, so none was compared.", "r²SCAN puts the magnetic metals Cr, Fe and Co too low in energy beside many of their compounds, so one that has been made can seem unstable, most of all where that element is among its competing phases. In our tests, the formation energies of CoSb, Co₂P, Zr₂Co, HfCo₂, FeGe, FeSi and Cr₃Si lay about 0.1 to 0.2 eV per atom above measured ones, but those of Pt's alloys with Cr or Fe (CrPt₃, FePt, FePt₃ and Fe₃Pt) lay about as far below.", "r²SCAN can give a metal moments that are too large, or that the real one lacks, and can choose the wrong order."], "values": {"formation_energy_eV_per_atom": -0.291, "energy_above_hull_meV_per_atom": 55, "cohesive_energy_eV_per_atom": 6.03, "band_gap_eV": 0.0, "states_at_fermi_level_per_eV_per_atom": 0.66, "unenhanced_sommerfeld_coefficient_mJ_per_K2_per_mol_of_atoms": 1.56, "density_g_per_cm3": 14.4, "volume_Å3_per_atom": 14.06, "magnetic_order": "ferromagnetic", "kind_of_order_is_decided_in_this_method": true, "net_moment_μB_per_formula_unit": 4.23, "formation_energy_with_spin_orbit_eV_per_atom": -0.294, "band_gap_with_spin_orbit_eV": 0.0, "states_at_fermi_level_with_spin_orbit_per_eV_per_atom": 0.64, "dimensions_of_bonding": 3, "is_polar": false, "nearest_neighbours_Å": {"Fe–Pt": 2.66, "Ta–Fe": 2.66}, "neighbours": {"Ta": "8 Fe (4 at 2.66 and 4 at 2.73 Å) and 4 Pt at 2.73 Å [cuboctahedron]", "Fe1": "4 Ta at 2.66 Å, 4 Fe at 2.73 Å and 4 Pt at 2.73 Å [cuboctahedron]", "Fe2": "4 Pt at 2.66 Å, 4 Ta at 2.73 Å and 4 Fe at 2.73 Å [cuboctahedron]", "Pt": "8 Fe (4 at 2.66 and 4 at 2.73 Å) and 4 Ta at 2.73 Å [cuboctahedron]"}, "shortest_distances_of_other_pairs_Å": {"Ta–Ta": 3.77, "Pt–Pt": 3.77}, "lowest_mixture_of_other_formulas": [{"formula": "TaPt", "space_group": "P4/mmm", "share_of_atoms": 0.5, "formation_energy_eV_per_atom": -0.69, "structure_is_by_analogy": true}, {"formula": "Fe", "share_of_atoms": 0.5}], "energy_above_that_mixture_meV_per_atom": 55}, "structure": {"cell": {"a": 3.766, "c": 7.927}, "sites": [["Ta", "2a", 0, 0, 0], ["Fe", "2b", 0, 0, 0.5], ["Fe", "2c", 0, 0.5, 0.25], ["Pt", "2d", 0, 0.5, 0.75]], "relaxed_in": "r²SCAN", "before_relaxation": {"source": "a calculated one from the Alexandria database", "space_group": "I-4m2", "cell": {"a": 3.772, "c": 7.908}, "sites": [["Ta", "2a", 0, 0, 0], ["Fe", "2b", 0, 0, 0.5], ["Fe", "2c", 0, 0.5, 0.25], ["Pt", "2d", 0, 0.5, 0.75]]}}, "run_times": {"relaxation_and_ground_state": ["The learned potential PET-OMat, first guess at the structure, which DFT may not use (4 atoms): 8 s on 4 vCPUs (AMD EPYC).", "r²SCAN single point, 2 runs (4 atoms, spin-polarised): 16 s (144 k-points) and 34 s (600 k-points, light settings) on 4 vCPUs (Intel Xeon).", "r²SCAN relaxation (4 atoms, 800 k-points, spin-polarised, 5 steps): 22 s on 4 vCPUs (Intel Xeon).", "r²SCAN relaxation, 4 runs (spin-polarised): from 15 s (8 atoms, 384 k-points, 3 steps) to 51 s (8 atoms, 384 k-points, 6 steps) on 16 vCPUs (Intel Xeon), summing to 2.3 min.", "r²SCAN single point, 8 runs (light settings): from 7 s (4 atoms, 600 k-points) to 58 s (8 atoms, 300 k-points, spin-polarised) on 4 vCPUs (Intel Xeon), summing to 3.9 min.", "r²SCAN single point, 6 runs (spin-polarised): from 20 s (16 atoms, 150 k-points, light settings) to 39 s (8 atoms, 810 k-points) on 16 vCPUs (Intel Xeon), summing to 2.8 min.", "r²SCAN single point with band energies (4 atoms, 3,888 k-points, bands at 336 k-points, spin-polarised): 21 s on 16 vCPUs (Intel Xeon).", "r²SCAN single point with density of states (4 atoms, 15×15×15 k-mesh, spin-polarised): 24 s on 16 vCPUs (Intel Xeon).", "r²SCAN+SOC single point with density of states (4 atoms, 15×15×15 k-mesh): 78 s on 16 vCPUs (Intel Xeon).", "Together these used 2.2 vCPU-hours."]}}